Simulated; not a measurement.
{"formula": "LaPdSbO6", "space_group": "P312", "property": "band gap under pressure", "method": {"name": "r²SCAN, from cells of slightly less and more volume with the shape and atoms relaxed, at 0 K", "program": "dft", "known_error": "In our tests of r²SCAN on nine mostly stiff crystals without moments, the gap's dE/d ln V was on average 1.0 eV from the measured one and its dE/dP 7 meV per GPa, though a soft crystal's error per GPa can be many times that."}, "notes": ["The slopes leave out spin–orbit coupling, which can change them.", "The remaining notes are on the crystal's structure and ground state.", "In our tests on compounds of Rh, Ir, Pd, Pt or Au with oxygen or a halogen, the gap in r²SCAN was typically 30 to 50% narrower than HSE06's, which may itself be too wide."], "values": {"gap_slope_with_pressure_meV_per_GPa": 18.9, "gap_slope_with_log_volume_eV": -2.71, "least_direct_gap_slope_with_log_volume_eV": -2.97, "hydrostatic_bulk_modulus_GPa": 144}, "structure": {"cell": {"a": 5.232, "c": 5.237}, "sites": [["La", "1a", 0, 0, 0], ["Pd", "1d", "1/3", "2/3", 0.5], ["Sb", "1f", "2/3", "1/3", 0.5], ["O", "6l", 0.3673, 0.0014, 0.7107]], "relaxed_in": "r²SCAN", "starting_structure": "a calculated one, made by putting other elements into a structure from the Materials Project or the Crystallography Open Database and relaxing it with the learned potential PET-OMat"}, "ground_state": {"method": "r²SCAN", "program": "dft", "energy_above_hull_meV_per_atom": 0, "band_gap_eV": 2.22, "band_gap_with_spin_orbit_eV": 2.17, "magnetic_order": "none"}, "notes_on_the_results": {"notes": ["With 2% less and more volume (steps of 0.02 in ln V), and the shape and atoms relaxed, the pressure changes by +3.00 and −2.75 GPa, which is a bulk modulus of 144 GPa. Each 1% of volume changes a by 0.23% and c by 0.54%.", "The r²SCAN gap changes by +54 meV when squeezed and by −54 meV when stretched, so dE/d ln V is −2.71 eV and dE/dP is 18.9 meV per GPa.", "The least direct gap changes by +60 meV when squeezed and by −59 meV when stretched, so its dE/d ln V is −2.97 eV and its dE/dP is 20.7 meV per GPa."]}, "run_times": {"this_property": ["r²SCAN relaxation in a fixed cell, 5 runs (9 atoms, 7×7×7 k-mesh): from 8 s (1 step) to 13 s (4 steps) on 16 vCPUs (AMD EPYC), summing to 53 s.", "r²SCAN single point with band energies, 3 runs (9 atoms, 81 k-points, bands at 42 k-points): 9 to 11 s each on 4 vCPUs (AMD EPYC), summing to 31 s.", "Together these used 16 vCPU-minutes."]}}